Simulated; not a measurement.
{"formula": "AgCu(BF4)2", "space_group": "P-3m1", "property": "Bader charges", "method": {"name": "r²SCAN, with Bader's analysis of the density", "program": "our DFT code", "known_error": "In our tests on over 100 crystals, our DFT code's and VASP's mean charges of an element differed by 0.01 e in the median, and by about 0.3 e at most, in perchlorates, where our DFT code's match a calculation with all the electrons."}, "notes": ["A Bader charge is not an oxidation state: in a salt it's usually smaller, and in an alloy it also counts how the atoms share the space.", "Our own script averages the atoms' charges, and gives any maximum of the density on a bond between two like atoms of a non-metal or metalloid to those atoms.", "The remaining notes are on the crystal's structure and ground state.", "r²SCAN puts Cu's and Ag's filled d levels too high, so such a compound's gap is typically 1 to 2 eV too narrow, and can close."], "structure": {"cell": {"a": 5.101, "c": 7.027}, "sites": [["Ag", "1a", 0, 0, 0], ["Cu", "1b", 0, 0, 0.5], ["B", "2d", "1/3", "2/3", 0.2135], ["F", "2d", "1/3", "2/3", 0.0163], ["F", "6i", 0.1833, 0.8167, 0.2811]], "relaxed_in": "r²SCAN", "starting_structure": "a calculated one from the Alexandria database"}, "values": {"mean_charges_e": {"Ag": 0.86, "Cu": 0.89, "B": 2.52, "F": -0.85}, "mean_basin_volumes_Å3": {"Ag": 18.4, "Cu": 14.0, "B": 1.0, "F": 14.3}}, "ground_state": {"method": "r²SCAN", "program": "our DFT code", "energy_above_hull_meV_per_atom": 65, "magnetic_order": "none"}, "notes_on_the_results": {"notes": ["The basins leave out 6% of the cell, where the density is under 0.001 electrons per bohr³."]}, "run_times": {"this_property": ["Our DFT code, r²SCAN single point with Bader charges (12 atoms, 288 k-points): 16 s on 4 vCPUs (AMD EPYC)."]}}